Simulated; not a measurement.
{"series": "Responses to fields and strains: HfO2 with n Ba on cation sites and n W on cation sites, in a cell of 32 formula units, stress-free", "what_changes": "the number n", "about": "These values are gathered from the members' own records, and the series may have further members that aren't given here. A pair of members is compared in the methods that have both. The methods disagree on it if two put it in opposite orders, each by more than any stated margin, and it's otherwise too close to tell if one is within that margin. Signs are counted likewise. A percentage is null where the mean size is within the margin. Agreement between methods doesn't show that they're right.", "quantities": [{"quantity": "the polar phase's mean static permittivity", "methods_and_checks": ["DFT, for one domain at 0 K, from structures that the learned potential PET-MAD proposed. Each functional has its own relaxations. Against measurements, the static permittivity of stress-free cells in r²SCAN+rVV10 had errors of −31 to +145% (8 values) in HfO2 and its alloys and −11 to +27% (6 values) in ZrO2 and its alloys."], "members": [{"member": "n = 0 (Hf32O64)", "r²SCAN+rVV10": 20.9, "r²SCAN": 21.6, "PBEsol": 22.3, "LDA": 21.1, "HSE06": 20.8}, {"member": "n = 1 (Hf30BaWO64)", "r²SCAN+rVV10": 23.1, "r²SCAN": 24.2, "PBEsol": 24.5, "LDA": 23.0, "HSE06": 23.5}, {"member": "n = 2 (Hf28Ba2W2O64)", "r²SCAN+rVV10": 25.8, "r²SCAN": 28.1, "PBEsol": 27.2, "LDA": 25.2, "HSE06": 28.2}], "agreement": {"margin": 0.3, "all methods": {"on_each_member's_sign": {"agree": 3, "disagree": 0}, "on_each_pair's_order": {"agree": 3, "disagree": 0}}, "r²SCAN against r²SCAN+rVV10": {"on_each_member's_sign": {"agree": 3, "disagree": 0}, "on_each_pair's_order": {"agree": 3, "disagree": 0}, "mean_difference": 1.37, "mean_absolute_difference_as_percent_of_the_mean_size": 5.9, "mean_absolute_difference_in_changes_between_members_as_percent_of_their_mean_size": 32.7}, "PBEsol against r²SCAN+rVV10": {"on_each_member's_sign": {"agree": 3, "disagree": 0}, "on_each_pair's_order": {"agree": 3, "disagree": 0}, "mean_difference": 1.4, "mean_absolute_difference_as_percent_of_the_mean_size": 6.0, "mean_absolute_difference_in_changes_between_members_as_percent_of_their_mean_size": 0.0}, "LDA against r²SCAN+rVV10": {"on_each_member's_sign": {"agree": 3, "disagree": 0}, "on_each_pair's_order": {"agree": 3, "disagree": 0}, "mean_difference": -0.167, "mean_absolute_difference_as_percent_of_the_mean_size": 1.3, "mean_absolute_difference_in_changes_between_members_as_percent_of_their_mean_size": 16.3}, "HSE06 against r²SCAN+rVV10": {"on_each_member's_sign": {"agree": 3, "disagree": 0}, "on_each_pair's_order": {"agree": 3, "disagree": 0}, "mean_difference": 0.9, "mean_absolute_difference_as_percent_of_the_mean_size": 4.2, "mean_absolute_difference_in_changes_between_members_as_percent_of_their_mean_size": 51.0}}}, {"quantity": "the polar phase's e33, in C/m²", "methods_and_checks": ["DFT, for one domain at 0 K, from structures that the learned potential PET-MAD proposed. Each functional has its own relaxations. Signs are for an axis along the polarisation, as counted from the fluorite structure. This quantity wasn't checked against measurements in HfO2 or ZrO2."], "members": [{"member": "n = 0 (Hf32O64)", "r²SCAN+rVV10": -1.4, "r²SCAN": -1.27, "PBEsol": -1.34, "LDA": -1.47, "HSE06": -1.3}, {"member": "n = 1 (Hf30BaWO64)", "r²SCAN+rVV10": -1.67, "r²SCAN": -1.64, "PBEsol": -1.56, "LDA": -1.69, "HSE06": -1.74}, {"member": "n = 2 (Hf28Ba2W2O64)", "r²SCAN+rVV10": -1.89, "r²SCAN": -2.05, "PBEsol": -1.72, "LDA": -1.78, "HSE06": -2.26}], "agreement": {"margin": 0.015, "all methods": {"on_each_member's_sign": {"agree": 3, "disagree": 0}, "on_each_pair's_order": {"agree": 3, "disagree": 0}}, "r²SCAN against r²SCAN+rVV10": {"on_each_member's_sign": {"agree": 3, "disagree": 0}, "on_each_pair's_order": {"agree": 3, "disagree": 0}, "mean_difference": 0.0, "mean_absolute_difference_as_percent_of_the_mean_size": 6.5, "mean_absolute_difference_in_changes_between_members_as_percent_of_their_mean_size": 59.2}, "PBEsol against r²SCAN+rVV10": {"on_each_member's_sign": {"agree": 3, "disagree": 0}, "on_each_pair's_order": {"agree": 3, "disagree": 0}, "mean_difference": 0.113, "mean_absolute_difference_as_percent_of_the_mean_size": 6.9, "mean_absolute_difference_in_changes_between_members_as_percent_of_their_mean_size": 22.4}, "LDA against r²SCAN+rVV10": {"on_each_member's_sign": {"agree": 3, "disagree": 0}, "on_each_pair's_order": {"agree": 3, "disagree": 0}, "mean_difference": 0.00667, "mean_absolute_difference_as_percent_of_the_mean_size": 4.0, "mean_absolute_difference_in_changes_between_members_as_percent_of_their_mean_size": 36.7}, "HSE06 against r²SCAN+rVV10": {"on_each_member's_sign": {"agree": 3, "disagree": 0}, "on_each_pair's_order": {"agree": 3, "disagree": 0}, "mean_difference": -0.113, "mean_absolute_difference_as_percent_of_the_mean_size": 10.9, "mean_absolute_difference_in_changes_between_members_as_percent_of_their_mean_size": 95.9}}}, {"quantity": "the polar phase's d33 with its plane clamped, in pm/V", "methods_and_checks": ["DFT, for one domain at 0 K, from structures that the learned potential PET-MAD proposed. Each functional has its own relaxations. Signs are for an axis along the polarisation, as counted from the fluorite structure. This quantity wasn't checked against measurements in HfO2 or ZrO2."], "members": [{"member": "n = 0 (Hf32O64)", "r²SCAN+rVV10": -3.42, "r²SCAN": -3.1, "PBEsol": -3.42, "LDA": -3.64, "HSE06": -3.11}, {"member": "n = 1 (Hf30BaWO64)", "r²SCAN+rVV10": -4.6, "r²SCAN": -4.47, "PBEsol": -4.45, "LDA": -4.71, "HSE06": -4.72}, {"member": "n = 2 (Hf28Ba2W2O64)", "note": "Its own record lists a doubt. The polar phase's softest strain has a modulus of 73 GPa in r²SCAN+rVV10, 51 GPa in r²SCAN, 68 GPa in PBEsol, 77 GPa in LDA and 42 GPa in HSE06, so the constants d that involve it are uncertain.", "r²SCAN+rVV10": -5.57, "r²SCAN": -6.16, "PBEsol": -5.16, "LDA": -5.27, "HSE06": -7.29}], "agreement": {"margin": 0.05, "all methods": {"on_each_member's_sign": {"agree": 3, "disagree": 0}, "on_each_pair's_order": {"agree": 3, "disagree": 0}}, "r²SCAN against r²SCAN+rVV10": {"on_each_member's_sign": {"agree": 3, "disagree": 0}, "on_each_pair's_order": {"agree": 3, "disagree": 0}, "mean_difference": -0.0467, "mean_absolute_difference_as_percent_of_the_mean_size": 7.7, "mean_absolute_difference_in_changes_between_members_as_percent_of_their_mean_size": 42.3}, "PBEsol against r²SCAN+rVV10": {"on_each_member's_sign": {"agree": 3, "disagree": 0}, "on_each_pair's_order": {"agree": 3, "disagree": 0}, "mean_difference": 0.187, "mean_absolute_difference_as_percent_of_the_mean_size": 4.1, "mean_absolute_difference_in_changes_between_members_as_percent_of_their_mean_size": 19.1}, "LDA against r²SCAN+rVV10": {"on_each_member's_sign": {"agree": 3, "disagree": 0}, "on_each_pair's_order": {"agree": 3, "disagree": 0}, "mean_difference": -0.01, "mean_absolute_difference_as_percent_of_the_mean_size": 4.6, "mean_absolute_difference_in_changes_between_members_as_percent_of_their_mean_size": 24.2}, "HSE06 against r²SCAN+rVV10": {"on_each_member's_sign": {"agree": 3, "disagree": 0}, "on_each_pair's_order": {"agree": 3, "disagree": 0}, "mean_difference": -0.51, "mean_absolute_difference_as_percent_of_the_mean_size": 15.8, "mean_absolute_difference_in_changes_between_members_as_percent_of_their_mean_size": 94.4}}}, {"quantity": "the tetragonal phase's mean static permittivity", "methods_and_checks": ["DFT, for one domain at 0 K, from structures that the learned potential PET-MAD proposed. Each functional has its own relaxations. Against measurements, the static permittivity of stress-free cells in r²SCAN+rVV10 had errors of −31 to +145% (8 values) in HfO2 and its alloys and −11 to +27% (6 values) in ZrO2 and its alloys."], "members": [{"member": "n = 0 (Hf32O64)", "r²SCAN+rVV10": 79.6, "r²SCAN": 122.1, "PBEsol": 85.4, "LDA": 56.2, "HSE06": 81.3}, {"member": "n = 1 (Hf30BaWO64)", "note": "In every method the tetragonal cell has distorted with the cell's own period, and only 37 to 47% of the Hf and Zr that could have eight bonds keep them. That can halve its permittivity.", "r²SCAN+rVV10": 35.6, "PBEsol": 36.9, "LDA": 36.4}, {"member": "n = 2 (Hf28Ba2W2O64)", "note": "In every method the tetragonal cell has distorted with the cell's own period, and only 46 to 50% of the Hf and Zr that could have eight bonds keep them. That can halve its permittivity.", "r²SCAN+rVV10": 34.6, "r²SCAN": 34.1, "PBEsol": 37.2, "LDA": 38.4, "HSE06": 32.5}], "agreement": {"margin": 0.6, "all methods": {"on_each_member's_sign": {"agree": 3, "disagree": 0}, "on_each_pair's_order": {"agree": 2, "disagree": 1}}, "PBEsol against r²SCAN+rVV10": {"on_each_member's_sign": {"agree": 3, "disagree": 0}, "on_each_pair's_order": {"agree": 2, "disagree": 0, "too_close_to_tell": 1}, "mean_difference": 3.23, "mean_absolute_difference_as_percent_of_the_mean_size": 6.5, "mean_absolute_difference_in_changes_between_members_as_percent_of_their_mean_size": 10.0}, "LDA against r²SCAN+rVV10": {"on_each_member's_sign": {"agree": 3, "disagree": 0}, "on_each_pair's_order": {"agree": 2, "disagree": 1}, "mean_difference": -6.27, "mean_absolute_difference_as_percent_of_the_mean_size": 18.7, "mean_absolute_difference_in_changes_between_members_as_percent_of_their_mean_size": 60.4}, "r²SCAN against r²SCAN+rVV10": {"on_each_member's_sign": {"agree": 2, "disagree": 0}, "on_each_pair's_order": {"agree": 1, "disagree": 0}, "mean_difference": 21.0, "mean_absolute_difference_as_percent_of_the_mean_size": 37.7, "mean_absolute_difference_in_changes_between_members_as_percent_of_their_mean_size": 95.6}, "HSE06 against r²SCAN+rVV10": {"on_each_member's_sign": {"agree": 2, "disagree": 0}, "on_each_pair's_order": {"agree": 1, "disagree": 0}, "mean_difference": -0.2, "mean_absolute_difference_as_percent_of_the_mean_size": 3.3, "mean_absolute_difference_in_changes_between_members_as_percent_of_their_mean_size": 8.4}}}, {"quantity": "the monoclinic phase's mean static permittivity", "methods_and_checks": ["DFT, for one domain at 0 K, from structures that the learned potential PET-MAD proposed. Each functional has its own relaxations. Against measurements, the static permittivity of stress-free cells in r²SCAN+rVV10 had errors of −31 to +145% (8 values) in HfO2 and its alloys and −11 to +27% (6 values) in ZrO2 and its alloys."], "members": [{"member": "n = 0 (Hf32O64)", "r²SCAN+rVV10": 17.3, "r²SCAN": 17.6, "PBEsol": 18.2, "LDA": 17.5, "HSE06": 17.0}, {"member": "n = 1 (Hf30BaWO64)", "r²SCAN+rVV10": 18.7, "r²SCAN": 19.3, "PBEsol": 19.7, "LDA": 18.7, "HSE06": 19.1}, {"member": "n = 2 (Hf28Ba2W2O64)", "r²SCAN+rVV10": 21.9, "r²SCAN": 22.8, "PBEsol": 23.6, "LDA": 21.5, "HSE06": 22.1}], "agreement": {"margin": 0.2, "all methods": {"on_each_member's_sign": {"agree": 3, "disagree": 0}, "on_each_pair's_order": {"agree": 3, "disagree": 0}}, "r²SCAN against r²SCAN+rVV10": {"on_each_member's_sign": {"agree": 3, "disagree": 0}, "on_each_pair's_order": {"agree": 3, "disagree": 0}, "mean_difference": 0.6, "mean_absolute_difference_as_percent_of_the_mean_size": 3.1, "mean_absolute_difference_in_changes_between_members_as_percent_of_their_mean_size": 13.0}, "PBEsol against r²SCAN+rVV10": {"on_each_member's_sign": {"agree": 3, "disagree": 0}, "on_each_pair's_order": {"agree": 3, "disagree": 0}, "mean_difference": 1.2, "mean_absolute_difference_as_percent_of_the_mean_size": 6.2, "mean_absolute_difference_in_changes_between_members_as_percent_of_their_mean_size": 17.4}, "LDA against r²SCAN+rVV10": {"on_each_member's_sign": {"agree": 3, "disagree": 0}, "on_each_pair's_order": {"agree": 3, "disagree": 0}, "mean_difference": -0.0667, "mean_absolute_difference_as_percent_of_the_mean_size": 1.0, "mean_absolute_difference_in_changes_between_members_as_percent_of_their_mean_size": 13.0}, "HSE06 against r²SCAN+rVV10": {"on_each_member's_sign": {"agree": 3, "disagree": 0}, "on_each_pair's_order": {"agree": 3, "disagree": 0}, "mean_difference": 0.1, "mean_absolute_difference_as_percent_of_the_mean_size": 1.6, "mean_absolute_difference_in_changes_between_members_as_percent_of_their_mean_size": 15.2}}}]}